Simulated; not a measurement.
{"formula": "Rb2LiFeF6", "space_group": "R-3m", "property": "band gap and magnetic moments under pressure", "method": {"name": "r²SCAN+U (U = 2.5 eV on Fe), from cells of slightly less and more volume with the shape and atoms relaxed, at 0 K", "program": "dft", "known_error": "In our tests of r²SCAN on nine mostly stiff crystals without moments, the gap's dE/d ln V was on average 1.0 eV from the measured one and its dE/dP 7 meV per GPa, though a soft crystal's error per GPa can be many times that, and those tests say nothing of a magnet's slopes."}, "notes": ["The remaining notes are on the crystal's structure and ground state.", "In our tests on five chlorides and bromides, the gap in r²SCAN with a U was up to 1.5 eV too narrow. We have tested no fluoride, whose gap may be several eV too narrow.", "r²SCAN+U can choose the wrong magnetic order, or give one to a crystal that really has none."], "caution": "Some of these results are doubtful; see the notes after them.", "structure": {"cell": {"a": 5.869, "c": 28.662}, "sites": [["Rb", "6c", 0, 0, 0.1273], ["Rb", "6c", 0, 0, 0.2836], ["Li", "6c", 0, 0, 0.4038], ["Fe", "3a", 0, 0, 0], ["Fe", "3b", 0, 0, 0.5], ["F", "18h", 0.1502, 0.8498, 0.4585], ["F", "18h", 0.1587, 0.8413, 0.0386]], "relaxed_in": "r²SCAN+U (U = 2.5 eV on Fe)", "starting_structure": "a calculated one from the Materials Project"}, "values": {"gap_slope_with_pressure_meV_per_GPa": null, "gap_slope_with_log_volume_eV": null, "least_direct_gap_slope_with_log_volume_eV": null, "log_moment_slope_with_log_volume": 0.0, "hydrostatic_bulk_modulus_GPa": 45.7}, "ground_state": {"method": "r²SCAN+U", "program": "dft", "energy_above_hull_meV_per_atom": 0, "band_gap_eV": 3.5, "magnetic_order": "ferrimagnetic", "kind_of_order_is_decided_in_this_method": false}, "notes_on_the_results": {"notes": ["With 2% less and more volume (steps of 0.02 in ln V), and the shape and atoms relaxed, in the same magnetic order, the pressure changes by +0.96 and −0.87 GPa, which is a bulk modulus of 45.7 GPa. Each 1% of volume changes a by 0.35% and c by 0.31%.", "The r²SCAN+U gap changes by −5 meV when squeezed and by +13 meV when stretched. Those make no single slope. The squeezed side alone gives a dE/d ln V of 0.23 eV and the stretched side 0.65, and neither counts as a result.", "The least direct gap changes by −5 meV when squeezed and by +13 meV when stretched. Those make no single slope. The squeezed side alone gives a dE/d ln V of 0.23 eV and the stretched side 0.65, and neither counts as a result.", "The integral of the spin density's size, which is 0.51 μB per atom, changes by 0.00% when squeezed and by 0.00% when stretched, so d ln m/d ln V is 0.00.", "The remaining notes are on the crystal's structure and ground state.", "The magnetic order is undecided, since the lowest states are too close to rank with confidence. Its opposed Fe moments are equal, as in an antiferromagnet, and it counts as ferrimagnetic only because no symmetry relates their sites."]}, "run_times": {"this_property": ["r²SCAN+U relaxation in a fixed cell, 5 runs (20 atoms, 196 k-points, spin-polarised): from 12 s (1 step) to 30 s (5 steps) on 16 vCPUs (AMD EPYC), summing to 1.9 min.", "r²SCAN+U single point with band energies, 3 runs (20 atoms, 196 k-points, bands at 22 k-points, spin-polarised): 12 to 16 s each on 16 vCPUs (AMD EPYC), summing to 41 s.", "Together these used 41 vCPU-minutes."]}}